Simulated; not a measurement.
{"formula": "ScMn5Al7", "space_group": "Imm2", "property": "plasma frequency and Fermi velocity", "method": {"name": "r²SCAN", "program": "The DFT code and BoltzTraP2 26.3.1", "known_error": "In our tests on 28 metals, its plasma frequencies missed the measured ones by 13% in the median and were mostly too high, most of all in the magnets Fe and FeSn, at 1.7 and 2.6 times the measured."}, "notes": ["BoltzTraP2 interpolated the bands from 3186 irreducible k-points. The sums over the Fermi surface are at 300 K, without spin–orbit coupling, averaged over magnetic domains. The plasma frequency is Drude's, unscreened. All electrons are taken to have one mean free path λ, which isn't calculated. Correlations that make electrons heavier are left out.", "These are the figures of the magnetic order that is given, and can change much with that order.", "The remaining notes are on the crystal's structure and ground state.", "r²SCAN can give a metal moments that are too large, or that the real one lacks, and can choose the wrong order.", "r²SCAN's large moments on Mn made several metals' volumes over 5% too large in our tests."], "caution": "The crystal's structure or ground state is in some doubt; see the notes after the results.", "values": {"plasma_frequency_eV": 1.55, "rms_fermi_velocity_1e5_m_per_s": 1.63, "resistivity_times_mean_free_path_1e-16_ohm_m2": 37.3, "lowest_plasma_frequency_eV": 1.34, "highest_plasma_frequency_eV": 1.69, "resistivity_times_mean_free_path_along_best_axis_1e-16_ohm_m2": 30.3, "resistivity_times_mean_free_path_along_worst_axis_1e-16_ohm_m2": 48.3}, "structure": {"cell": {"a": 5.121, "b": 8.752, "c": 8.766}, "sites": [["Sc", "2a", 0, 0, 0], ["Mn", "2b", 0, 0.5, 0.2622], ["Mn", "8e", 0.2448, 0.2487, 0.7462], ["Al", "2a", 0, 0, 0.333], ["Al", "2a", 0, 0, 0.6502], ["Al", "2b", 0, 0.5, 0.7201], ["Al", "4d", 0, 0.2893, 0.4907], ["Al", "4d", 0, 0.3404, 0.0004]], "relaxed_in": "r²SCAN", "starting_structure": "a calculated one from the Alexandria database"}, "ground_state": {"method": "r²SCAN", "program": "dft", "energy_above_hull_meV_per_atom": 74, "magnetic_order": "antiferromagnetic"}, "notes_on_the_results": {"notes": ["The plasma frequency is 1.69 eV along c, 1.59 along b and 1.34 along a, with a root mean square of 1.55. On their own k-mesh, these sums have 0.52 states per eV and atom at the Fermi level.", "The resistivity times λ is 30.3 × 10⁻¹⁶ Ω m² along c, 37.3 along b and 48.3 along a, with a harmonic mean of 37.3.", "The remaining notes are on the crystal's structure and ground state.", "In its magnetic order, a distortion strains the crystal by up to 0.5% and shifts atoms by up to 0.06 Å, which is averaged out in the structure that is given."]}, "run_times": {"this_property": ["r²SCAN single point with band energies, 19 runs (26 atoms, 288 k-points, spin-polarised): from 98 s (bands at 57 k-points) to 5.1 min (bands at 398 k-points) on 16 vCPUs (AMD EPYC), summing to 72 min.", "BoltzTraP2, band interpolation and Boltzmann transport, 4 runs (26 atoms, 20 bands): from 5 s (57 irreducible k-points) to 14 s (1,150 irreducible k-points) on 4 vCPUs (AMD EPYC), summing to 31 s.", "BoltzTraP2, band interpolation and Boltzmann transport (26 atoms, 20 bands, 3,186 irreducible k-points): 26 s on 32 vCPUs (AMD EPYC).", "Together these used 19 vCPU-hours."]}}